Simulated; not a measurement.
{"formula": "Ca2Zn2Al3", "space_group": "C2/m", "property": "Bader charges", "method": {"name": "r²SCAN, with Bader's analysis of the density", "program": "our DFT code", "known_error": "In our tests on over 100 crystals, our DFT code's and VASP's mean charges of an element differed by 0.01 e in the median, and by about 0.3 e at most, in perchlorates, where our DFT code's match a calculation with all the electrons."}, "notes": ["Sites are numbered by element in the order of the structure's list, and are given only where an element's atoms differ by 0.05 e or more.", "A Bader charge is not an oxidation state: in a salt it's usually smaller, and in an alloy it also counts how the atoms share the space.", "Our own script averages the atoms' charges, and gives any maximum of the density on a bond between two like atoms of a non-metal or metalloid to those atoms.", "Electrons between the atoms, as in an electride, count as an atom's unless the density has a maximum there."], "values": {"mean_charges_e": {"Ca": 1.31, "Zn": -1.2, "Al": -0.07}, "charges_of_unlike_sites_e": {"Al1": -0.21, "Al2": -0.01}, "mean_basin_volumes_Å3": {"Ca": 14.7, "Zn": 25.5, "Al": 21.3}}, "structure": {"cell": {"a": 10.808, "b": 4.304, "c": 6.932, "beta": 116.57}, "sites": [["Ca", "4i", 0.3476, 0, 0.221], ["Zn", "4i", 0.3578, 0, 0.7545], ["Al", "2a", 0, 0, 0], ["Al", "4i", 0.1004, 0, 0.4281]], "relaxed_in": "r²SCAN", "starting_structure": "a calculated one from the Alexandria database"}, "ground_state": {"method": "r²SCAN", "program": "our DFT code", "energy_above_hull_meV_per_atom": 71, "magnetic_order": "none"}, "run_times": {"this_property": ["Our DFT code, r²SCAN single point with Bader charges (7 atoms, 672 k-points): 6 s on 16 vCPUs (AMD EPYC)."]}}